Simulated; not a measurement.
{"formula": "K4FeO4", "space_group": "P-1", "property": "relaxed structure and formation energy", "method": {"name": "r²SCAN+U (U = 2.5 eV on Fe)", "program": "dft", "known_error": "On oxides and halides with a U in our tests, it missed measured formation enthalpies by 0.03 eV per atom and volumes by 1% on average. Its competing phases and elements may have used any of our builds. Put on one zero, their energies agreed within 0.13 meV per atom in nine of ten, but about one magnetic run in fifty ended in another state."}, "notes": ["The hull is built from a list of measured and predicted phases of these elements, in the same method. Most of those were relaxed by a learned potential and then loosely by DFT, which in a few left the potential's cell as it was.", "The energies of the metals with a U, and of O₂, F₂ and Cl₂, each have a shift that is fitted to measured formation enthalpies.", "A label such as K1 counts that element's sites, in the structure's order.", "The formation energy is relative to bcc K, Fe's fitted energy and O₂'s fitted energy.", "Our list of phases has no other structure of this formula, so none was compared.", "Its gap is called direct or indirect in the zone of the magnetic cell, which is twice as large as the crystal's primitive cell and folds its bands.", "In our tests on oxides, the gap in r²SCAN with a U missed measured ones by 0.5 eV on average, and was about as often too wide as too narrow.", "r²SCAN+U can choose the wrong magnetic order, or give one to a crystal that really has none."], "caution": "Some of these results are doubtful; see the notes after them.", "structure": {"cell": {"a": 6.248, "b": 6.37, "c": 9.216, "alpha": 71.22, "beta": 80.73, "gamma": 72.39}, "sites": [["K", "2i", 0.2052, 0.1834, 0.4844], ["K", "2i", 0.249, 0.4235, 0.0912], ["K", "2i", 0.2657, 0.0426, 0.8656], ["K", "2i", 0.2788, 0.5705, 0.6512], ["Fe", "2i", 0.2459, 0.822, 0.2578], ["O", "2i", 0.0369, 0.0974, 0.2345], ["O", "2i", 0.068, 0.6305, 0.3013], ["O", "2i", 0.435, 0.8346, 0.3814], ["O", "2i", 0.4505, 0.713, 0.1181]], "relaxed_in": "r²SCAN+U (U = 2.5 eV on Fe)", "before_relaxation": {"source": "a guess, made by putting other elements into another crystal's structure, and relaxing or resizing it with learned potentials", "space_group": "P-1", "cell": {"a": 6.279, "b": 6.352, "c": 9.277, "alpha": 70.46, "beta": 79.83, "gamma": 70.41}, "sites": [["K", "2i", 0.2119, 0.1902, 0.4838], ["K", "2i", 0.2394, 0.443, 0.0838], ["K", "2i", 0.268, 0.0383, 0.8683], ["K", "2i", 0.2735, 0.5712, 0.649], ["Fe", "2i", 0.2455, 0.827, 0.2548], ["O", "2i", 0.0347, 0.1103, 0.2204], ["O", "2i", 0.0694, 0.6377, 0.3023], ["O", "2i", 0.43, 0.8394, 0.3782], ["O", "2i", 0.4565, 0.7061, 0.1211]]}}, "values": {"formation_energy_eV_per_atom": -1.575, "energy_above_hull_meV_per_atom": 0, "band_gap_eV": 1.33, "gap_is_direct": false, "least_direct_gap_eV": 1.35, "density_g_per_cm3": 2.78, "volume_Å3_per_atom": 18.34, "magnetic_order": "antiferromagnetic", "kind_of_order_is_decided_in_this_method": true, "net_moment_μB_per_formula_unit": 0.0, "dimensions_of_bonding": 3, "is_polar": false, "nearest_neighbours_Å": {"Fe–O": 1.8, "K–O": 2.61}, "neighbours": {"K1": "6 O at 2.62 to 3.10 Å", "K2": "4 O at 2.61 to 2.67 Å [KO₄, all to one side, with angles of 64 to 158°]", "K3": "6 O (5 at 2.71 to 2.77 and 1 at 3.55 Å), 3 K (1 at 3.32, 1 at 3.39 and 1 at 3.51 Å) and 3 Fe (1 at 3.33, 1 at 3.35 and 1 at 3.43 Å) [3 more O at 4.19 to 4.26 Å]", "K4": "5 O at 2.73 to 2.78 Å [distorted KO₅ trigonal bipyramid; 1 more O at 3.54 Å]", "Fe": "4 O (2 at 1.80 and 2 at 1.81 Å) [FeO₄, with angles of 99 to 130°]", "O1": "1 Fe at 1.81 Å and 6 K (5 at 2.67 to 3.10 and 1 at 3.55 Å)", "O2, O3 and O4": "1 Fe at 1.80 to 1.81 Å and 5 K at 2.61 to 2.77 Å"}, "shortest_distances_of_other_pairs_Å": {"K–K": 3.2, "K–Fe": 3.28}, "lowest_mixture_of_other_formulas": [{"formula": "K3FeO3", "space_group": "Cmc2_1", "share_of_atoms": 0.778, "formation_energy_eV_per_atom": -1.651, "structure_is_by_analogy": true}, {"formula": "K2O2", "space_group": "Cmce", "share_of_atoms": 0.222, "formation_energy_eV_per_atom": -1.254, "structure_is_from": "the Materials Project"}], "energy_above_that_mixture_meV_per_atom": -12}, "notes_on_the_results": {"notes": ["DFT reaches this structure both by itself and after a learned potential has taken the relaxation's first steps. No distortion of lower symmetry was looked for, except any that an order of spins or orbitals brings, so the crystal may be unstable against one.", "The lowest orders that were compared lie within 1 meV per magnetic atom of each other, so in this method the crystal would order only below about 10 K, if at all, unless other pairs of spins couple more strongly.", "The K₃FeO₃ in the mixture lies 10 meV per atom below a measured form, which is in space group C2/m (COD 1528828).", "Occupations of the d shells' natural orbitals, out of 1 for each spin, with U = 2.5 eV on Fe: Fe, majority 0.99 × 4, 0.67 and minority 0.37, 0.28, 0.27, 0.21, 0.18.", "The electrons with a U may settle in several states, and this is the lowest that a search found in this cell."]}, "run_times": {"relaxation_and_ground_state": ["The learned potential PET-OMat, first guess at the structure, which DFT may not use (18 atoms): 8 s on 4 vCPUs (AMD EPYC).", "r²SCAN+U single point, 27 runs (spin-polarised): from 6 s (18 atoms, 32 k-points) to 94 s (18 atoms, 120 k-points) on 16 vCPUs, summing to 8.6 min.", "r²SCAN+U single point (18 atoms, 32 k-points, light settings): 15 s on 4 vCPUs (Intel Xeon).", "r²SCAN+U search for the lowest filling of the orbitals, 2 runs (18 atoms, 12 k-points, spin-polarised, light settings): 25 s each on 4 vCPUs (Intel Xeon).", "r²SCAN+U search for the lowest filling of the orbitals (36 atoms, 6 k-points, spin-polarised, light settings): 8 s on 16 vCPUs (AMD EPYC).", "r²SCAN+U relaxation, 3 runs (18 atoms, spin-polarised): from 23 s (24 k-points, 5 steps) to 28 s (32 k-points, 6 steps) on 16 vCPUs (Intel Xeon), summing to 78 s.", "r²SCAN+U single point with band energies, 2 runs (36 atoms, 72 k-points, spin-polarised): 63 s (bands at 95 k-points) and 97 s (bands at 44 k-points) on 16 vCPUs.", "Together these used 3.5 vCPU-hours."]}}